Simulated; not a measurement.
{"formula": "CsLiCrO4", "space_group": "P2_1/c", "property": "band gap", "method": {"name": "HSE06, without phonons or spin–orbit coupling, but for the values that name the coupling", "program": "dft", "known_error": "We have no test on chromates, and in our tests on 35 oxides of other early transition metals with wide gaps, HSE06 lay 1.0 eV above the measured edge of absorption on average."}, "notes": ["The chromate ion also absorbs light below this gap, by an excitation within the ion, so the gap is no edge of absorption.", "HSE06's band edges were sought on its k-mesh, at points where the ground state's bands lie at or near their edges, and where its own levels pointed to a narrower gap. So a place that symmetry doesn't fix is usually taken from those bands, and is only rough.", "Coordinates of k are in the reciprocal axes of the conventional cell."], "values": {"band_gap_eV": 4.51, "gap_type": "indirect, but nearly direct", "valence_top_at": "zone-boundary point k = (0.5, 0, −1)", "conduction_bottom_at": "near k = (0.15, 0, −0.16)", "least_direct_gap_eV": 4.54, "least_direct_gap_at": "near k = (0.24, 0, −0.06)", "band_gap_with_spin_orbit_eV": 4.51}, "structure": {"cell": {"a": 5.593, "b": 9.068, "c": 11.186, "beta": 120.21}, "sites": [["Cs", "4e", 0.0466, -0.0015, 0.274], ["Li", "4e", 0.3518, 0.1865, 0.0909], ["Cr", "4e", 0.3153, 0.7062, 0.5722], ["O", "4e", 0.0058, 0.7438, 0.949], ["O", "4e", 0.3334, 0.5264, 0.5793], ["O", "4e", 0.3699, 0.7293, 0.221], ["O", "4e", 0.4531, 0.2286, 0.4632]], "relaxed_in": "r²SCAN", "starting_structure": "a calculated one from the Materials Project"}, "ground_state": {"method": "r²SCAN", "program": "dft", "energy_above_hull_meV_per_atom": 0, "band_gap_eV": 3.35, "magnetic_order": "none"}, "notes_on_the_results": {"notes": ["Spin–orbit coupling doesn't change the gap in r²SCAN on this structure, and so is taken not to change HSE06's."]}, "run_times": {"this_property": ["HSE06 single point with band energies (28 atoms, 12 k-points, bands at 8 k-points): 48 s on 16 vCPUs (AMD EPYC).", "r²SCAN+SOC single point with band energies (28 atoms, 24 k-points, with a search for the band edges over many further k-points): 26 s on 16 vCPUs (AMD EPYC).", "Together these used 20 vCPU-minutes.", "Of these, the runs added for a study of the band edges with spin–orbit coupling (methods run: r²SCAN+SOC) used 6.9 vCPU-minutes.", "A calculation may also rest on runs that weren't added for it."]}}